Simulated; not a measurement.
{"material": "amorphous Si₆₀H₃₀C₁₀ at 1.992 g/cm³", "nominal_atomic_percent": {"C": 10.0, "H": 30.0, "Si": 60.0}, "how_its_cells_were_made": "Learned potentials (NEPs) cooled 6 melts of about 127 atoms (starting temperature 2600 to 2900 K) at 5.8 to 25 K/ps, at the stated density. Of several coolings of each, the amorphous one of lowest energy was annealed by the learned potential PET-MAD. The amorphous ones were 6 from NEP89. VASP, in r²SCAN+rVV10 without spin, then relaxed each glass's atoms at 0 K. Springs hindered gas molecules from forming while it was hot. The density is an input. So fast a quench leaves far more dangling bonds than a real film has, and the composition may really crystallise or unmix.", "caution": "Some of these results are doubtful; see the notes after them.", "remarks": ["Some of these results are doubtful; see the notes after them."], "cell": "Number 5 of 6. One cell's values scatter about the glass's.", "atoms_in_the_cell": {"C": 12, "H": 38, "Si": 76}, "structure": {"method": "A learned potential's quench, last relaxed in r²SCAN+rVV10 by our DFT code.", "cubic_cell_side_angstrom": 12.453, "positions_angstrom": {"C": [[11.01, 6.87, 0.61], [9.52, 3.41, 8.15], [11.83, 11.93, 4.46], [11.61, 7.73, 5.94], [12.18, 11.45, 8.19], [10.14, 6.79, 3.42], [12.12, 4.34, 2.18], [12.21, 10.44, 7.05], [12.04, 4.27, 5.75], [9.07, 8.71, 6.01], [1.53, 9.55, 4.82], [10.36, 8.84, 10.12]], "H": [[11.77, 7.32, 6.95], [9.69, 5.79, 3.3], [11.23, 4.22, 11.42], [0.76, 11.64, 8.5], [3.92, 9.3, 6.12], [0.32, 9.57, 7.4], [11.75, 12.41, 7.92], [11.6, 3.35, 6.12], [0.03, 4.28, 1.16], [9.43, 5.93, 5.86], [0.92, 0.28, 11.98], [11.86, 5.06, 6.48], [12.1, 2.39, 8.57], [10.75, 5.83, 0.42], [0.13, 5.2, 2.67], [11.65, 11.08, 9.07], [11.19, 5.94, 9.74], [9.22, 6.0, 11.36], [10.64, 9.32, 11.07], [4.47, 0.69, 10.3], [11.04, 4.44, 2.19], [11.18, 1.41, 6.31], [0.6, 7.81, 8.75], [10.06, 2.55, 7.74], [11.07, 7.4, 12.11], [9.3, 3.23, 9.2], [11.99, 6.89, 1.07], [11.23, 6.63, 3.36], [10.02, 12.37, 8.87], [10.31, 7.76, 10.27], [11.54, 4.54, 4.82], [10.13, 4.3, 8.04], [11.15, 9.04, 9.39], [8.59, 3.54, 7.59], [12.4, 3.44, 2.73], [8.43, 7.36, 1.33], [9.69, 12.0, 6.17], [7.07, 6.25, 12.4]], "Si": [[5.4, 11.71, 7.75], [7.81, 0.27, 2.52], [3.03, 4.49, 11.45], [3.13, 6.4, 2.78], [5.28, 9.69, 8.85], [3.37, 9.62, 4.75], [12.1, 5.03, 10.5], [2.35, 3.92, 7.68], [1.86, 7.41, 9.44], [7.09, 0.74, 8.44], [6.8, 10.78, 12.35], [0.74, 11.1, 5.55], [0.74, 7.83, 4.97], [6.88, 5.86, 3.55], [1.56, 11.29, 2.12], [5.88, 8.15, 7.19], [9.91, 9.96, 1.95], [6.02, 2.54, 9.65], [10.85, 9.45, 6.02], [0.76, 11.19, 12.38], [4.45, 8.31, 3.13], [3.46, 0.52, 7.66], [6.26, 5.22, 5.8], [6.75, 4.8, 9.73], [6.28, 11.56, 5.6], [7.29, 9.31, 5.53], [8.74, 11.85, 9.4], [0.19, 0.52, 3.18], [7.23, 6.11, 7.77], [5.75, 1.21, 1.89], [9.05, 1.41, 0.75], [1.95, 2.46, 10.8], [3.8, 12.32, 2.11], [3.38, 9.03, 10.02], [9.96, 7.17, 5.23], [8.74, 12.09, 11.7], [4.33, 2.65, 7.82], [2.5, 0.31, 5.55], [4.16, 3.64, 0.79], [7.63, 10.31, 2.09], [4.64, 5.65, 10.24], [5.48, 2.92, 3.56], [6.7, 9.15, 10.68], [8.69, 9.43, 9.49], [6.77, 8.38, 3.43], [5.72, 2.92, 5.91], [4.25, 11.71, 4.35], [5.9, 2.44, 12.24], [0.92, 1.76, 0.35], [2.36, 6.16, 4.93], [10.53, 0.48, 5.34], [4.88, 7.75, 11.37], [0.75, 9.23, 3.05], [3.29, 5.95, 8.33], [2.73, 10.96, 11.1], [1.45, 6.24, 11.49], [9.82, 7.65, 1.79], [3.02, 0.52, 9.94], [4.01, 8.74, 0.88], [1.45, 4.05, 5.48], [7.86, 3.42, 0.67], [1.89, 7.63, 1.09], [0.62, 3.36, 9.16], [7.96, 5.29, 11.69], [7.3, 1.2, 6.09], [10.83, 11.38, 0.31], [11.18, 10.27, 3.83], [11.31, 1.04, 1.31], [8.37, 8.08, 7.62], [1.78, 2.07, 4.11], [7.74, 3.63, 3.08], [8.74, 1.62, 4.25], [2.7, 2.05, 1.88], [4.35, 6.5, 6.33], [4.91, 4.94, 2.57], [4.43, 10.98, 0.29]]}}, "density": {"method": "It's an input.", "g_per_cm3": 1.99}, "pressure": {"method": "The static pressure at that density, in r²SCAN+rVV10 by our DFT code.", "known_error": "It was within 1.5 GPa of VASP's in 19 films. It depends on the quench, and isn't a prediction of a deposited film's stress.", "gpa": 0.0}, "thermal_conductivity": {"method": "Calculated by the harmonic theory of Allen and Feldman, in r²SCAN+rVV10 without spin, by our plane-wave PAW DFT code. That relaxed the cell's atoms again at its volume, to 0.003 eV/Å, and found its force constants by perturbation theory, at 500 eV and the k-point (¼, ¼, ¼). They were interpolated to 4×4×4 wavevectors. The long-ranged forces of the Born charges are left out in this cell, where the filled and empty levels at that k-point, which may be a defect's, lie within 0.5 eV, and the levels there are smeared by 0.05 eV. A mode's diffusivity sums its couplings to the others by the heat flux, and we gave that sum's delta function a Gaussian's standard deviation of 1.1 meV, which is four spacings of the lower half of the modes. The modes have Bose–Einstein statistics, and the structure is frozen at every temperature. Anharmonicity, the long free paths of sound waves, any electrons' heat and a film's interfaces are left out.", "known_error": "It failed its check, and can read far too low. For 17 films of silicon nitride, silicon and carbon at room temperature, it gave a median 0.7 of the measured value, and 0.4 to 1.0 for eight in ten. It told them apart no better than one constant does. Hydrogenated silicon came out at a third of the measured value, and a bulk diamond-like carbon at under a tenth. Three carbon films read 0.8 to 1.5 at room temperature, and 0.4 to 0.9 at 100 K.", "at_300_k_w_per_m_k": 0.547, "along_x_y_and_z_at_300_k_w_per_m_k": [0.495, 0.574, 0.573], "by_temperature_w_per_m_k": {"100 K": 0.34, "150 K": 0.439, "200 K": 0.494, "250 K": 0.527, "300 K": 0.547, "400 K": 0.57, "500 K": 0.582, "600 K": 0.588}}, "notes_on_the_results": {"caution": ["Some or all of this glass's cells have partly unmixed, into domains about as wide as a cell. So the values can depend on the cell's size, and needn't be a uniform glass's."], "remarks": ["The cells together hold free molecules, which a real film might lose: 1 C2H6, 1 C3H8, 12 CH4."]}, "run_times": ["r²SCAN+rVV10 relaxation, perturbation theory and Allen–Feldman sums in our DFT code (126 atoms): 1,730 s on 16 vCPUs (AMD EPYC)."]}